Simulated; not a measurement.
{"formula": "Eu2GeSe4", "space_group": "P2_1", "property": "a calculation that gave no result", "of": {"calculation": "magnetocrystalline anisotropy", "settings": {"functional": "r2SCAN", "self-consistent": true}}, "method": {"name": "magnetocrystalline anisotropy, for the crystal as relaxed in r²SCAN+rVV10", "program": "dft"}, "notes": ["The remaining notes are on the crystal's structure and ground state.", "A real form can lie above another if it is made at high pressure or temperature. DFT can also misrank two forms, as r²SCAN puts rutile above anatase, and hcp Co above bcc.", "r²SCAN can make the volume of a compound of divalent Eu 5% too small.", "r²SCAN puts europium's filled 4f states too high, so the real gap may be much wider than r²SCAN's.", "r²SCAN+rVV10 can choose the wrong magnetic order, or give one to a crystal that really has none."], "structure": {"cell": {"a": 6.881, "b": 7.07, "c": 8.227, "beta": 107.81}, "sites": [["Eu", "2a", 0.2247, 0, 0.0562], ["Eu", "2a", 0.2501, 0.9863, 0.5626], ["Ge", "2a", 0.2338, 0.5304, 0.8065], ["Se", "2a", 0.0206, 0.2693, 0.2623], ["Se", "2a", 0.0231, 0.259, 0.7508], ["Se", "2a", 0.4217, 0.5848, 0.0953], ["Se", "2a", 0.4254, 0.5686, 0.6135]], "relaxed_in": "r²SCAN+rVV10", "starting_structure": "a measured one from the Crystallography Open Database"}, "ground_state": {"method": "r²SCAN+rVV10", "program": "dft", "energy_above_hull_meV_per_atom": 23, "magnetic_order": "ferromagnetic"}, "notes_on_the_results": {"notes": ["The anisotropy is not settled, since the spins' response to spin–orbit coupling comes out unstable. An unstable response may be the method's fault, or the calculated collinear order may be no minimum.", "The remaining notes are on the crystal's structure and ground state.", "Another structure of this formula, one built by analogy with a form of Sr₂GeSe₄, in space group Ama2, lies 10 meV per atom below the crystal."]}, "run_times": {"this_calculation": ["r²SCAN single point with force-theorem magnetic anisotropy, stopped by an error, 3 runs (14 atoms, 40 k-points, spin-polarised): 2.2 to 3.1 min each on 16 vCPUs (AMD EPYC), summing to 7.6 min."]}}